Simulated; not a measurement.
{"formula": "Rb3Pm2ErO6", "space_group": "C2/m", "property": "orbital make-up of the electronic states", "method": {"name": "r²SCAN, with Löwdin's projections of the states", "program": "our DFT code", "known_error": "In our tests on 61 crystals, our DFT code and VASP agreed within 0.05 eV on a centre and 1 point on a share nine times in ten, but another choice of orbitals often changes a share by 10 to 60% of itself, and typically moves a centre by 0.1 eV, or by 0.3 for an early metal's d and 0.7 for a metal's p."}, "notes": ["Our DFT code projects the states on free atoms' orbitals, made orthogonal by Löwdin's method, and our own script averages over energy, so counts and shares are approximate.", "A shell's centre is the mean energy of the middle 80% of its filled states, over all its element's atoms, and its marks are the means around their 10% and 90% points. Its count includes its share of the bonds, so a formally empty shell has one too.", "What a shell has below the lowest energy that is counted, as in the 2s bands of N, O and F, is left out, so its count can be short.", "Energies are from the valence-band top, and states are counted down to −12 eV, or −17 for Rb 4p. A shell may have gaps between its marks, so its centre is a mean and needn't be a level. Weight in a distant band can pull a mark far out, and the centre too.", "The shares of the highest filled and the lowest empty state are means over any states that are degenerate with them. Those within 0.3 eV can differ, since a flatter band nearby can outweigh that state.", "The d shells of Pm and Er are wide enough to take in part of the neighbours' states, so their weight in the filled states can be too high.", "These states are calculated without spin–orbit coupling, which would split Rb 4p.", "The remaining notes are on the crystal's structure and ground state.", "Pm and Er are calculated as trivalent, with their 4f electrons held in the core, so those moments and levels are left out. Their PAW files are pslibrary's, regenerated with an added f projector that was set by agreement with VASP.", "The gap in r²SCAN is usually too narrow, but the 4f levels that are left out, above all Pr's and Tb's, can really lie inside a wide gap, and make the real one narrower still."], "caution": "Some of these results are doubtful; see the notes after them.", "values": {"filled_shells": {"Rb 4p": {"electrons_per_atom": 5.9, "centre_eV": -9.95, "lower_mark_eV": -10.6, "upper_mark_eV": -9.6}, "Pm 5d": {"electrons_per_atom": 1.3, "centre_eV": -1.53, "lower_mark_eV": -2.3, "upper_mark_eV": -0.7}, "Er 5d": {"electrons_per_atom": 1.2, "centre_eV": -1.48, "lower_mark_eV": -2.1, "upper_mark_eV": -0.7}, "O 2p": {"electrons_per_atom": 5.0, "centre_eV": -0.97, "lower_mark_eV": -1.9, "upper_mark_eV": -0.2}}, "shares_within_0.3_eV_of_the_valence_band_top_percent": {"O 2p": 94, "Pm 5d": 1, "the rest": 4}, "shares_within_0.3_eV_of_the_conduction_band_bottom_percent": {"Pm 5d": 44, "Er 5d": 10, "O 2p": 6, "the rest": 40}, "shares_of_the_highest_filled_state_percent": {"O 2p": 97, "the rest": 3}, "shares_of_the_lowest_empty_state_percent": {"Pm 5d": 44, "Er 5d": 11, "O 2p": 5, "the rest": 40}}, "structure": {"cell": {"a": 6.155, "b": 10.66, "c": 6.846, "beta": 107.43}, "sites": [["Rb", "2a", 0, 0, 0], ["Rb", "4g", 0, 0.3345, 0], ["Pm", "4h", 0, 0.1667, 0.5], ["Er", "2d", 0, 0.5, 0.5], ["O", "4i", 0.238, 0, 0.6787], ["O", "8j", 0.2203, 0.3392, 0.6786]], "relaxed_in": "r²SCAN", "starting_structure": "a calculated one from the Alexandria database"}, "ground_state": {"method": "r²SCAN", "program": "our DFT code", "energy_above_hull_meV_per_atom": 6, "magnetic_order_without_4f_moments": "none"}, "notes_on_the_results": {"notes": ["The highest energy at which Rb 4p holds most of the states is −9.39 eV, and the next band begins 6.80 eV above that.", "The rest of the states lies in shells that aren't named, such as most elements' outer s, or in no orbital, as between the atoms. At the conduction-band bottom it is so large that the named shells are a poor description. Most metals' empty p shells aren't projected on, so their neighbours' counts and shares take in part of that weight."]}, "run_times": {"this_property": ["Our DFT code, r²SCAN single point with density of states (12 atoms, 100 k-points, 1,089-point k-mesh for the density of states): 42 s on 16 vCPUs (Intel Xeon)."]}}